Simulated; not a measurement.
{"formula": "Cu7P12S9Br7", "space_group": "P6_3mc", "property": "relaxed structure and formation energy", "method": {"name": "r²SCAN", "program": "dft", "known_error": "On compounds other than oxides and halides in our tests, it missed measured formation enthalpies by 0.06 eV per atom and volumes by 1.6% on average. Its competing phases and elements may have used any of our builds. Put on one zero, their energies agreed within 0.13 meV per atom in nine of ten, but about one magnetic run in fifty ended in another state."}, "notes": ["The hull is built from a list of measured and predicted phases of these elements, in the same method. Most of those were relaxed by a learned potential and then loosely by DFT, which in a few left the potential's cell as it was.", "In our tests the cohesive energies of 22 transition metals missed by 0.4 eV per atom on average, and a compound carries its elements' errors in proportion.", "A label such as Cu1 counts that element's sites, in the structure's order.", "Our list of phases has no other structure of this formula, so none was compared.", "r²SCAN binds monovalent Cu in halides too weakly against divalent Cu and the metal, by 0.3 to 0.5 eV for each Cu atom in our tests against measurement. So it makes the real CuCl, CuBr and CuI unstable, and halides with less Cu too stable.", "r²SCAN puts Cu's and Ag's filled d levels too high, so such a compound's gap is typically 0.6 to 1.1 eV too narrow, and can close."], "values": {"formation_energy_eV_per_atom": -0.334, "energy_above_hull_meV_per_atom": 0, "cohesive_energy_eV_per_atom": 3.3, "band_gap_eV": 1.61, "gap_is_direct": false, "least_direct_gap_eV": 1.87, "density_g_per_cm3": 3.46, "volume_Å3_per_atom": 22.8, "magnetic_order": "none", "dimensions_of_bonding": 3, "is_polar": true, "nearest_neighbours_Å": {"P–S": 2.08, "Cu–P": 2.14, "Cu–Br": 2.39}, "neighbours": {"Cu1": "3 P at 2.25 Å and 1 Br at 2.39 Å [CuP₃Br tetrahedron]", "Cu2": "1 P at 2.14 Å and 3 Br (2 at 2.45 and 1 at 2.46 Å) [CuPBr₃ tetrahedron]", "Cu3": "2 P at 2.27 Å and 2 Br at 2.44 and 2.47 Å [CuP₂Br₂ tetrahedron, angles 100 to 116°]", "P1": "3 S at 2.11 Å and 1 Cu at 2.14 Å", "P2 and P3": "1 S at 2.08 to 2.09 Å, 2 P at 2.25 to 2.33 Å and 1 Cu at 2.25 to 2.27 Å", "S1 and S2": "2 P at 2.08 to 2.11 Å (100 to 102° apart)", "Br1": "1 Cu at 2.39 Å", "Br2": "3 Cu (2 at 2.45 and 1 at 2.46 Å)", "Br3": "2 Cu at 2.44 and 2.47 Å (121° apart)"}, "lowest_mixture_of_other_formulas": [{"formula": "Cu3P8S6Br3", "space_group": "Pnma", "share_of_atoms": 0.508, "formation_energy_eV_per_atom": -0.307, "structure_is_by_analogy": true}, {"formula": "Cu3PS4", "space_group": "Pmn2_1", "share_of_atoms": 0.21, "formation_energy_eV_per_atom": -0.372, "structure_is_from": "the Materials Project"}, {"formula": "CuPBr4", "space_group": "P2_1/c", "share_of_atoms": 0.169, "formation_energy_eV_per_atom": -0.427, "structure_is_by_analogy": true}, {"formula": "Cu3P15Br2", "space_group": "P2_1/c", "share_of_atoms": 0.114, "formation_energy_eV_per_atom": -0.174, "structure_is_by_analogy": true}], "energy_above_that_mixture_meV_per_atom": -8}, "structure": {"cell": {"a": 16.816, "c": 6.516}, "sites": [["Cu", "2b", "1/3", "2/3", 0], ["Cu", "6c", 0.0812, 0.9188, 0.0294], ["Cu", "6c", 0.4527, 0.5473, 0.5194], ["P", "6c", 0.1507, 0.8493, 0.1373], ["P", "6c", 0.2607, 0.7393, 0.12], ["P", "12d", 0.1681, 0.4749, 0.3957], ["S", "6c", 0.2048, 0.7952, 0.9209], ["S", "12d", 0.072, 0.3394, 0.3216], ["Br", "2b", "1/3", "2/3", 0.6333], ["Br", "6c", 0.0779, 0.9221, 0.6524], ["Br", "6c", 0.468, 0.532, 0.887]], "relaxed_in": "r²SCAN", "before_relaxation": {"source": "a calculated one from the Open Quantum Materials Database", "space_group": "P6_3mc", "cell": {"a": 16.93, "c": 6.454}, "sites": [["Cu", "2b", "1/3", "2/3", 0], ["Cu", "6c", 0.0815, 0.9185, 0.0338], ["Cu", "6c", 0.4535, 0.5465, 0.5378], ["P", "6c", 0.1512, 0.8488, 0.149], ["P", "6c", 0.2611, 0.7389, 0.13], ["P", "12d", 0.1687, 0.4758, 0.4104], ["S", "6c", 0.2052, 0.7948, 0.9297], ["S", "12d", 0.0731, 0.3409, 0.3354], ["Br", "2b", "1/3", "2/3", 0.6256], ["Br", "6c", 0.0784, 0.9216, 0.6526], ["Br", "6c", 0.4673, 0.5327, 0.91]]}}, "notes_on_the_results": {"notes": ["DFT reaches this structure both by itself and after a learned potential has taken the relaxation's first steps. No distortion of lower symmetry was looked for, except any that an order of spins or orbitals brings, so the crystal may be unstable against one.", "Through its 1 Br, Cu1 shares no corner. Through its 3 Br, Cu2 shares corners with 6 Cu (Cu–Br–Cu 110 to 113°). Through its 2 Br, Cu3 shares corners with 2 Cu (Cu–Br–Cu 121°). Through its 3 S, P1 shares corners with 3 P (P–S–P 100 to 102°). Through their 1 S, P2 and P3 each share a corner with 1 P (P–S–P 100 to 102°).", "The formation energy is relative to fcc Cu, black P (measured enthalpies usually start from red P or else from white P, which lies higher), orthorhombic S₈ and solid Br₂.", "The relaxed crystal is itself among the listed phases, one from OQMD.", "No moments survive from a start with parallel spins.", "The band gap is indirect, from Γ to H. The least direct gap lies at a point near k = (0.33, 0.22, 0). Here k is in the reciprocal axes of the conventional cell."]}, "run_times": {"relaxation_and_ground_state": ["The learned potential PET-MAD, first guess at the structure, which DFT may not use (70 atoms): 19 s on 4 vCPUs (Intel Xeon).", "r²SCAN single point, 3 runs (70 atoms): from 42 s (54 k-points) to 1.7 min (16 k-points, spin-polarised) on 16 vCPUs, summing to 3.8 min.", "r²SCAN relaxation, 2 runs (70 atoms, 5 steps): 43 s (12 k-points) and 51 s (16 k-points) on 16 vCPUs (Intel Xeon).", "r²SCAN single point with band energies, 3 runs (70 atoms, 16 k-points): from 90 s (bands at 31 k-points) to 2.1 min (bands at 17 k-points) on 16 vCPUs (Intel Xeon), summing to 5.1 min.", "Together these used 2.8 vCPU-hours."]}}